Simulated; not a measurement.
{"formula": "HfO2", "space_group": "Pca2_1", "property": "a dopant's or impurity's charge states, levels and formation energy", "of": {"defect": "interstitial Co"}, "series": ["Guests between the atoms in HfO2 (Pca2_1)", "Co between the atoms in different crystals"], "results": {"r²SCAN": {"method": {"name": "r²SCAN supercell at one k-point, searched from several starting structures in PBEsol, corrected for its size, and set against HSE06's band edges, with the energies of the states that are stable or nearly so from a larger supercell of 192 atoms", "program": "VASP 6.6.1 for the supercells and the alignment of the band edges, and our DFT code for the host's permittivities, gap in HSE06 and competing phases, with our own scripts for the search, the relaxations and the size correction", "known_error": "As it's run here, against 10 measured levels of interstitials (all in Si or Ge), this method was 0.08 eV off on average, or 7% of the gap (18% at worst), where guessing mid-gap is 27% off. Any that it didn't find in the gap (2) count as at its edge. That passed our mark. The tests of the method as it's run here weren't blind: the calculation, and our rules for which values count, were refined after results on those cases had been seen, though nothing was fitted to them. Formation energies were checked only for 8 interstitial 3d metals in Si, and were 0.43 eV (16%) from measured ones on average, and mostly too low.", "formation_energies": "They are VASP's, all raised by 0.01 eV, which is our DFT code's difference from it on single points at a charge of +1, each with its own elements. That is because VASP's PAW files here are lighter. At a charge of +5 the shifted energy still lies about 0.13 eV above our DFT code's."}, "values": {"host_band_gap_in_HSE06_eV": 6.08, "stable_charges": [3, 2, 1, 0, -1, -3], "further_charges_may_be_stable": true, "transition_levels": [{"charges": "+3/+2", "above_valence_band_eV": 1.96, "below_conduction_band_eV": 4.12}, {"charges": "+2/+1", "above_valence_band_eV": 2.59, "below_conduction_band_eV": 3.49}, {"charges": "+1/0", "above_valence_band_eV": 4.0, "below_conduction_band_eV": 2.09}, {"charges": "0/-1", "above_valence_band_eV": 4.92, "below_conduction_band_eV": 1.16}, {"charges": "-1/-3", "above_valence_band_eV": 5.2, "below_conduction_band_eV": 0.89}], "formation_energy_with_fermi_level_at_valence_band_top_eV": {"+3": -4.38, "+2": -2.41, "+1": 0.18, "0": 4.18, "-1": 9.1, "-2": 14.33, "-3": 19.49}, "formation_energy_with_fermi_level_in_mid_gap_eV": 3.22, "growth_for_these_energies": {"favours_the_defect": "most", "chemical_potentials_from_elements_at_0_K_eV": {"Co": 0.0}, "in_equilibrium_with": ["elemental Co"]}, "unpaired_electrons": {"+3": 0, "+2": null, "+1": 2, "0": 1, "-1": 0, "-3": 0}, "capture_of_a_carrier": {"charge_before": 2, "captures": "electron", "zero_phonon_line_eV": 3.49, "relaxation_energy_eV": 1.22, "mean_phonon_energy_meV": 69, "huang_rhys_factor": 17.6, "classical_barrier_to_nonradiative_capture_eV": 1.06, "emission_peak_if_radiative_eV": 2.27, "emission_width_at_300_K_eV": 0.73}}, "bader_charges": {"method": "Bader's partition of r²SCAN's density in our DFT code, on VASP's structures and spins, in units of e. They are usually much smaller than formal charges.", "by_the_cell's_charge": {"+5": {"guest": 1.55, "nearest_neighbours": [{"element": "O", "count": 6, "mean_charge": -1.2, "in_the_perfect_crystal": -1.37}]}, "+4": {"guest": 1.51, "nearest_neighbours": [{"element": "O", "count": 6, "mean_charge": -1.21, "in_the_perfect_crystal": -1.37}]}, "+3": {"guest": 1.35, "nearest_neighbours": [{"element": "O", "count": 6, "mean_charge": -1.27, "in_the_perfect_crystal": -1.37}]}, "+2": {"guest": 1.07, "nearest_neighbours": [{"element": "O", "count": 5, "mean_charge": -1.31, "in_the_perfect_crystal": -1.37}]}, "+1": {"guest": 0.79, "nearest_neighbours": [{"element": "O", "count": 5, "mean_charge": -1.35, "in_the_perfect_crystal": -1.37}]}, "0": {"guest": 0.42, "nearest_neighbours": [{"element": "O", "count": 5, "mean_charge": -1.35, "in_the_perfect_crystal": -1.37}]}, "−1": {"guest": 0.04, "nearest_neighbours": [{"element": "O", "count": 4, "mean_charge": -1.35, "in_the_perfect_crystal": -1.37}]}, "−3": {"guest": -0.5, "nearest_neighbours": [{"element": "Hf", "count": 1, "mean_charge": 2.38, "in_the_perfect_crystal": 2.74}, {"element": "O", "count": 3, "mean_charge": -1.35, "in_the_perfect_crystal": -1.37}]}}}, "second_code": {"method": "Our DFT code repeated the stable states in r²SCAN as single points on VASP's structures and spins, with its own PAW files and its own energies of the elements. It then searched each for a lower electronic state, with the spin free and the atoms held. The structures, the band edges, any change in a larger supercell and any hydrogen-like estimate are taken from the first calculation, so those aren't checked.", "levels_above_valence_band": {"(+3/+2)": {"VASP_eV": 1.96, "dft_eV": 1.88, "difference_as_percent_of_the_gap": -1.4}, "(+2/+1)": {"VASP_eV": 2.59, "dft_eV": 2.61, "difference_as_percent_of_the_gap": 0.4}, "(+1/0)": {"VASP_eV": 4.0, "dft_eV": 4.02, "difference_as_percent_of_the_gap": 0.4}, "(0/−1)": {"VASP_eV": 4.92, "dft_eV": 4.95, "difference_as_percent_of_the_gap": 0.3}, "(−1/−3)": {"VASP_eV": 5.2, "dft_eV": 5.22, "difference_as_percent_of_the_gap": 0.4}}, "formation_energy_from_the_elements_in_mid_gap": {"VASP_eV": 3.21, "dft_eV": 3.22, "difference_as_percent": 0.4}, "search_by_charge": {"+5": "It found no state more than 0.05 eV lower.", "+4": "It found no state more than 0.05 eV lower.", "+3": "It found no state more than 0.05 eV lower.", "+2": "It found no state more than 0.05 eV lower.", "+1": "It found no state more than 0.05 eV lower.", "0": "It found no state more than 0.05 eV lower.", "−1": "It found no state more than 0.05 eV lower.", "−3": "It found no state more than 0.05 eV lower."}}, "g0w0": {"method": "Our DFT code ran G₀W₀ from r²SCAN, without spin–orbit coupling, on the host's own cell, with a k-mesh of 3×3×3, and on the defect's closed shells, with the supercell's 96 sites and one k-point. A closed shell's quasiparticle gives the level with the atoms held, and our own code corrects that for the cell's size, taking its charge as a point. VASP's energy of the relaxation that follows is added where an electron leaves, and subtracted where one arrives. A level that takes several electrons at once is the mean of its steps. These levels weren't converged in the cell's size or checked against measurements, and a d or f level can depend strongly on the functional from which G₀W₀ starts.", "host's_gap_eV": 6.45, "levels": {"(+3/+2)": {"r²SCAN's_level_as_percent_of_HSE06's_gap": 32, "G₀W₀'s_level_above_its_valence_band_eV": 2.05, "as_percent_of_its_gap": 32, "steps": [{"from_charge": 3, "to_charge": 2, "G₀W₀'s_level_with_the_atoms_held_eV": 3.65, "r²SCAN's_relaxation_energy_eV": 1.33, "change_in_a_larger_supercell_eV": -0.27}]}, "(0/−1)": {"r²SCAN's_level_as_percent_of_HSE06's_gap": 81, "G₀W₀'s_level_above_its_valence_band_eV": 5.09, "as_percent_of_its_gap": 79, "steps": [{"from_charge": -1, "to_charge": 0, "G₀W₀'s_level_with_the_atoms_held_eV": 3.59, "r²SCAN's_relaxation_energy_eV": 1.5, "change_in_a_larger_supercell_eV": -0.01}]}, "(−1/−3)": {"r²SCAN's_level_as_percent_of_HSE06's_gap": 85, "G₀W₀'s_level_above_its_valence_band_eV": 5.56, "as_percent_of_its_gap": 86, "steps": [{"from_charge": -1, "to_charge": -2, "G₀W₀'s_level_with_the_atoms_held_eV": 6.57, "r²SCAN's_relaxation_energy_eV": 0.84}, {"from_charge": -3, "to_charge": -2, "G₀W₀'s_level_with_the_atoms_held_eV": 4.34, "r²SCAN's_relaxation_energy_eV": 1.07, "change_in_a_larger_supercell_eV": -0.02}]}}}}, "HSE06": {"method": {"name": "HSE06 supercell at one k-point, with the atoms relaxed from where r²SCAN left them after a search in PBEsol, and also from where the other hybrid did, and corrected for its size, with r²SCAN's changes of energy in a larger supercell of 192 atoms", "program": "Our DFT code, after the semilocal runs in VASP 6.6.1, with our own scripts for the search, the relaxations and the size correction", "known_error": "As it's run here, against 9 measured levels of interstitials (all in Si or Ge), this method was 0.13 eV off on average, or 12% of the gap (28% at worst), where guessing mid-gap is 26% off. Any that it didn't find in the gap (2) count as at its edge. That missed our pass mark, since it lacked over a fifth of the levels. It gave no value for 1 more. The tests of the method as it's run here weren't blind: the calculation, and our rules for which values count, were refined after results on those cases had been seen, though nothing was fitted to them."}, "values": {"host_band_gap_eV": 6.09, "stable_charges": [3, 2, 1, 0, -2, -3], "further_charges_may_be_stable": true, "transition_levels": [{"charges": "+3/+2", "above_valence_band_eV": 1.55, "below_conduction_band_eV": 4.55}, {"charges": "+2/+1", "above_valence_band_eV": 2.8, "below_conduction_band_eV": 3.29}, {"charges": "+1/0", "above_valence_band_eV": 4.39, "below_conduction_band_eV": 1.7}, {"charges": "0/-2", "above_valence_band_eV": 5.28, "below_conduction_band_eV": 0.81}, {"charges": "-2/-3", "above_valence_band_eV": 5.71, "below_conduction_band_eV": 0.38}], "capture_of_a_carrier": {"charge_before": 2, "captures": "electron", "zero_phonon_line_eV": 3.29, "relaxation_energy_eV": 1.0, "mean_phonon_energy_meV": 61, "huang_rhys_factor": 16.5, "classical_barrier_to_nonradiative_capture_eV": 1.3, "emission_peak_if_radiative_eV": 2.28, "emission_width_at_300_K_eV": 0.64}}}, "DD-RSH-CAM": {"method": {"name": "DD-RSH-CAM supercell at one k-point, with the atoms relaxed from where r²SCAN left them after a search in PBEsol, and also from where the other hybrid did, and corrected for its size, with r²SCAN's changes of energy in a larger supercell of 192 atoms", "program": "Our DFT code, after the semilocal runs in VASP 6.6.1, with our own scripts for the search, the relaxations and the size correction", "known_error": "As it's run here, against 9 measured levels of interstitials (all in Si or Ge), this method was 0.23 eV off on average, or 20% of the gap (54% at worst), and mostly too high, where guessing mid-gap is 26% off. Any that it didn't find in the gap (2) count as at its edge. That missed our pass mark, since it lacked over a fifth of the levels. It gave no value for 1 more. The tests of the method as it's run here weren't blind: the calculation, and our rules for which values count, were refined after results on those cases had been seen, though nothing was fitted to them."}, "values": {"host_band_gap_eV": 7.12, "stable_charges": [3, 2, 1, 0, -1, -2, -3], "further_charges_may_be_stable": true, "transition_levels": [{"charges": "+3/+2", "above_valence_band_eV": 1.18, "below_conduction_band_eV": 5.94}, {"charges": "+2/+1", "above_valence_band_eV": 4.41, "below_conduction_band_eV": 2.71}, {"charges": "+1/0", "above_valence_band_eV": 5.54, "below_conduction_band_eV": 1.58}, {"charges": "0/-1", "above_valence_band_eV": 5.85, "below_conduction_band_eV": 1.27}, {"charges": "-1/-2", "above_valence_band_eV": 6.44, "below_conduction_band_eV": 0.68}, {"charges": "-2/-3", "above_valence_band_eV": 6.91, "below_conduction_band_eV": 0.21}], "capture_of_a_carrier": {"charge_before": 1, "captures": "hole", "zero_phonon_line_eV": 4.41, "relaxation_energy_eV": 1.22, "mean_phonon_energy_meV": 62, "huang_rhys_factor": 19.7, "classical_barrier_to_nonradiative_capture_eV": 2.09, "emission_peak_if_radiative_eV": 3.19, "emission_width_at_300_K_eV": 0.71}}}}, "agreement": "The functionals r²SCAN, HSE06 and DD-RSH-CAM agree that this defect can turn positive (a donor level) or negative (an acceptor level), but not on its charges: in r²SCAN it is stable at a charge of +3, +2, +1, 0, −1 and −3; in HSE06 at +3, +2, +1, 0, −2 and −3; in DD-RSH-CAM at +3, +2, +1, 0, −1, −2 and −3. A level counts here however deep it is, and needn't dope the crystal. Further charges may be stable in each. Of the levels that can be compared, (+2/+1) differs most: r²SCAN, HSE06 and DD-RSH-CAM put it 43%, 46% and 62% of the way up their gaps, and differ by 19% of the gap. These results aren't independent: the hybrids start from r²SCAN's structures and spins, or from each other's, and try no other charge, and r²SCAN takes HSE06's band edges. At a charge of +2 their spins differ, with a net moment of 1 μB in r²SCAN, 3 μB in HSE06 and 3 μB in DD-RSH-CAM. At a charge of −1 their spins differ, with a net moment of 0 μB in r²SCAN, 2 μB in HSE06 and 2 μB in DD-RSH-CAM.", "formation_energy_from_the_elements_in_mid_gap": {"about": "The guest comes from its element at 0 K, and any atom that it replaces returns to its own, so no compound limits their chemical potentials. The Fermi level is in the middle of HSE06's gap, and each method has its own lowest charge there. The elements have r²SCAN's structures and magnetic orders in each method, but for weak moments and moves worth under 0.05 eV, and any change that r²SCAN found in a larger supercell is added in each. Unless it's noted otherwise, the r²SCAN and rev-vdW-DF2 values are VASP's, shifted by our DFT code's difference from it on single points in r²SCAN. The HSE06 value comes from the same code and supercells as its levels, with no dispersion forces. The rev-vdW-DF2 value comes from single points in VASP on r²SCAN's structures and spins, at each charge within 0.5 eV of the lowest in r²SCAN. HSE06's and rev-vdW-DF2's formation energies haven't been checked against measurements. HSE06's value rests on elemental Co, and a hybrid is poorly suited to a magnetic metal.", "r²SCAN": {"program": "VASP, shifted towards our DFT code", "charge": 1, "energy_eV": 3.22}, "HSE06": {"program": "our DFT code", "charge": 1, "energy_eV": 2.6, "by_charge_with_fermi_level_at_valence_band_top_eV": {"+3": -4.79, "+2": -3.25, "+1": -0.44, "0": 3.95, "−2": 14.51, "−3": 20.22}}, "rev-vdW-DF2": {"program": "VASP, shifted towards our DFT code", "charge": 1, "energy_eV": 3.68}, "agreement": {"on_the_sign": "they agree", "spread_eV": 1.08, "spread_as_percent_of_the_mean_size": 34}}, "explaining_quantities": {"about": "These are for the first supercell, and the charges that came out stable, except those whose energy is only an estimate. Each functional relaxes from the last one's structure, and stops once it's predicted to gain under 8 meV more (16 in r²SCAN, after its first step), so distances may be a few hundredths of an Å off its own minimum, or still the last one's. One k-point can split bonds that should be equal, by as much as 6% for a soft centre in a narrow gap, and so a splitting of that size doesn't show a real distortion. A guest's move off its site may be false too. Orbitals are Kohn–Sham ones at the supercell's one k-point, which misses the band edges, and count from that functional's own valence-band top with no correction for the cell's charge, so they aren't transition levels. The nearest atoms needn't all be bonded.", "host_band_edges_on_r²SCAN's_structure_with_the_mean_potentials_aligned": {"r²SCAN": {"valence_band_top_eV": 0.0, "conduction_band_bottom_eV": 4.9}, "HSE06": {"valence_band_top_eV": -0.73, "conduction_band_bottom_eV": 5.36}}, "host_static_permittivity_in_r²SCAN_principal_values": [19.2, 22.0, 23.7], "r²SCAN": {"moments_and_shares": "within VASP's atomic spheres", "by_charge": {"+5": {"is_settled": false, "nearest_atoms_Å": {"O": [1.82, 1.83, 1.86, 1.88, 1.9, 1.91]}, "largest_move_of_a_host_atom_Å": 0.77, "the_cell's_moment_μB": 2, "moment_on_the_guest_μB": 0.72, "highest_filled_orbital": {"eV": -0.16, "percent_on_the_guest": 1}, "lowest_empty_orbital": {"eV": 0.27, "percent_on_the_guest": 60}}, "+4": {"is_settled": false, "nearest_atoms_Å": {"O": [1.83, 1.84, 1.87, 1.88, 1.9, 1.94]}, "largest_move_of_a_host_atom_Å": 0.79, "the_cell's_moment_μB": 1, "moment_on_the_guest_μB": 0.62, "highest_filled_orbital": {"eV": -0.09, "percent_on_the_guest": 12}, "lowest_empty_orbital": {"eV": 0.39, "percent_on_the_guest": 57}}, "+3": {"nearest_atoms_Å": {"O": [1.86, 1.89, 1.91, 1.92, 1.93, 1.94]}, "largest_move_of_a_host_atom_Å": 0.77, "the_cell's_moment_μB": 0, "highest_filled_orbital": {"eV": 0.21, "percent_on_the_guest": 56}, "lowest_empty_orbital": {"eV": 2.65, "percent_on_the_guest": 68}}, "+2": {"is_settled": false, "nearest_atoms_Å": {"O": [1.86, 1.87, 1.91, 1.93, 2.08]}, "largest_move_of_a_host_atom_Å": 0.29, "the_cell's_moment_μB": 1, "moment_on_the_guest_μB": 0.9, "highest_filled_orbital": {"eV": 0.92, "percent_on_the_guest": 78}, "lowest_empty_orbital": {"eV": 2.74, "percent_on_the_guest": 67}}, "+1": {"nearest_atoms_Å": {"O": [1.93, 1.97, 2.06, 2.08, 2.08]}, "largest_move_of_a_host_atom_Å": 0.23, "the_cell's_moment_μB": 2, "moment_on_the_guest_μB": 1.8, "highest_filled_orbital": {"eV": 1.9, "percent_on_the_guest": 84}, "lowest_empty_orbital": {"eV": 4.07, "percent_on_the_guest": 62}}, "0": {"nearest_atoms_Å": {"O": [1.92, 1.97, 2.07, 2.09, 2.11]}, "largest_move_of_a_host_atom_Å": 0.27, "the_cell's_moment_μB": 1, "moment_on_the_guest_μB": 1.24, "highest_filled_orbital": {"eV": 2.66, "percent_on_the_guest": 57}, "lowest_empty_orbital": {"eV": 4.8, "percent_on_the_guest": 15}}, "-1": {"nearest_atoms_Å": {"O": [1.85, 1.96, 2.02, 2.12]}, "largest_move_of_a_host_atom_Å": 0.38, "the_cell's_moment_μB": 0, "highest_filled_orbital": {"eV": 2.92, "percent_on_the_guest": 75}, "lowest_empty_orbital": {"eV": 4.92, "percent_on_the_guest": 6}}, "-3": {"nearest_atoms_Å": {"O": [1.99, 2.0, 2.01], "Hf": [2.32, 2.46, 2.47]}, "largest_move_of_a_host_atom_Å": 0.81, "the_cell's_moment_μB": 0, "highest_filled_orbital": {"eV": 3.38, "percent_on_the_guest": 52}, "lowest_empty_orbital": {"eV": 5.01, "percent_on_the_guest": 1}}}}, "HSE06": {"moments_and_shares": "Hirshfeld's and Voronoi's, in our DFT code", "by_charge": {"+5": {"is_settled": false, "nearest_atoms_Å": {"O": [1.8, 1.82, 1.84, 1.85, 1.88, 1.88]}, "largest_move_of_a_host_atom_Å": 0.79, "the_cell's_moment_μB": 2, "moment_on_the_guest_μB": 0.93, "highest_filled_orbital": {"eV": -0.15, "percent_on_the_guest": 0}, "lowest_empty_orbital": {"eV": 1.92, "percent_on_the_guest": 26}}, "+4": {"is_settled": false, "nearest_atoms_Å": {"O": [1.84, 1.88, 1.89, 1.9, 1.9, 1.93]}, "largest_move_of_a_host_atom_Å": 0.77, "the_cell's_moment_μB": 1, "moment_on_the_guest_μB": 0.0, "highest_filled_orbital": {"eV": -0.15, "percent_on_the_guest": 1}, "lowest_empty_orbital": {"eV": 1.92, "percent_on_the_guest": 1}}, "+3": {"nearest_atoms_Å": {"O": [1.84, 1.88, 1.89, 1.9, 1.92, 1.92]}, "largest_move_of_a_host_atom_Å": 0.79, "the_cell's_moment_μB": 0, "highest_filled_orbital": {"eV": -0.04, "percent_on_the_guest": 5}, "lowest_empty_orbital": {"eV": 4.36, "percent_on_the_guest": 62}}, "+2": {"nearest_atoms_Å": {"O": [1.89, 1.97, 2.01, 2.02, 2.14, 2.17]}, "largest_move_of_a_host_atom_Å": 0.42, "the_cell's_moment_μB": 3, "moment_on_the_guest_μB": 2.54, "highest_filled_orbital": {"eV": 0.41, "percent_on_the_guest": 30}, "lowest_empty_orbital": {"eV": 4.42, "percent_on_the_guest": 76}}, "+1": {"nearest_atoms_Å": {"O": [1.93, 1.97, 2.07, 2.08, 2.08]}, "largest_move_of_a_host_atom_Å": 0.25, "the_cell's_moment_μB": 2, "moment_on_the_guest_μB": 1.8, "highest_filled_orbital": {"eV": 1.71, "percent_on_the_guest": 76}, "lowest_empty_orbital": {"eV": 5.74, "percent_on_the_guest": 27}}, "0": {"nearest_atoms_Å": {"O": [1.92, 1.98, 2.08, 2.09, 2.09]}, "largest_move_of_a_host_atom_Å": 0.3, "the_cell's_moment_μB": 1, "moment_on_the_guest_μB": 1.39, "highest_filled_orbital": {"eV": 3.29, "percent_on_the_guest": 42}, "lowest_empty_orbital": {"eV": 5.93, "percent_on_the_guest": 12}}, "-2": {"nearest_atoms_Å": {"O": [1.98, 2.03, 2.06, 2.23], "Hf": [2.4]}, "largest_move_of_a_host_atom_Å": 0.73, "the_cell's_moment_μB": 1, "moment_on_the_guest_μB": 1.2, "highest_filled_orbital": {"eV": 3.88, "percent_on_the_guest": 27}, "lowest_empty_orbital": {"eV": 6.15, "percent_on_the_guest": 3}}, "-3": {"nearest_atoms_Å": {"O": [1.98, 1.99, 2.01], "Hf": [2.32, 2.46, 2.46]}, "largest_move_of_a_host_atom_Å": 0.8, "the_cell's_moment_μB": 0, "highest_filled_orbital": {"eV": 3.85, "percent_on_the_guest": 41}, "lowest_empty_orbital": {"eV": 6.19, "percent_on_the_guest": 1}}}}, "DD-RSH-CAM": {"moments_and_shares": "Hirshfeld's and Voronoi's, in our DFT code", "by_charge": {"+5": {"is_settled": false, "nearest_atoms_Å": {"O": [1.8, 1.82, 1.83, 1.85, 1.86, 1.89]}, "largest_move_of_a_host_atom_Å": 0.79, "the_cell's_moment_μB": 2, "moment_on_the_guest_μB": 1.42, "highest_filled_orbital": {"eV": -0.16, "percent_on_the_guest": 0}, "lowest_empty_orbital": {"eV": 3.6, "percent_on_the_guest": 40}}, "+4": {"is_settled": false, "nearest_atoms_Å": {"O": [1.83, 1.88, 1.88, 1.89, 1.9, 1.92]}, "largest_move_of_a_host_atom_Å": 0.77, "the_cell's_moment_μB": 1, "moment_on_the_guest_μB": 0.0, "highest_filled_orbital": {"eV": -0.16, "percent_on_the_guest": 0}, "lowest_empty_orbital": {"eV": 3.67, "percent_on_the_guest": 0}}, "+3": {"nearest_atoms_Å": {"O": [1.83, 1.87, 1.88, 1.89, 1.91, 1.91]}, "largest_move_of_a_host_atom_Å": 0.8, "the_cell's_moment_μB": 0, "highest_filled_orbital": {"eV": -0.1, "percent_on_the_guest": 0}, "lowest_empty_orbital": {"eV": 6.31, "percent_on_the_guest": 58}}, "+2": {"nearest_atoms_Å": {"O": [1.9, 1.99, 2.01, 2.02, 2.12, 2.15]}, "largest_move_of_a_host_atom_Å": 0.43, "the_cell's_moment_μB": 3, "moment_on_the_guest_μB": 2.68, "highest_filled_orbital": {"eV": 0.01, "percent_on_the_guest": 13}, "lowest_empty_orbital": {"eV": 6.87, "percent_on_the_guest": 40}}, "+1": {"nearest_atoms_Å": {"O": [1.95, 1.99, 2.08, 2.1, 2.13, 2.43]}, "largest_move_of_a_host_atom_Å": 0.25, "the_cell's_moment_μB": 2, "moment_on_the_guest_μB": 1.92, "highest_filled_orbital": {"eV": 1.6, "percent_on_the_guest": 77}, "lowest_empty_orbital": {"eV": 7.1, "percent_on_the_guest": 4}}, "0": {"nearest_atoms_Å": {"O": [1.95, 2.01, 2.07, 2.09, 2.09]}, "largest_move_of_a_host_atom_Å": 0.34, "the_cell's_moment_μB": 1, "moment_on_the_guest_μB": 1.71, "highest_filled_orbital": {"eV": 4.02, "percent_on_the_guest": 28}, "lowest_empty_orbital": {"eV": 6.86, "percent_on_the_guest": 11}}, "-1": {"nearest_atoms_Å": {"O": [2.07, 2.08, 2.09, 2.11, 2.15], "Hf": [2.49, 2.52, 2.56]}, "largest_move_of_a_host_atom_Å": 0.58, "the_cell's_moment_μB": 2, "moment_on_the_guest_μB": 1.93, "highest_filled_orbital": {"eV": 4.58, "percent_on_the_guest": 22}, "lowest_empty_orbital": {"eV": 7.14, "percent_on_the_guest": 2}}, "-2": {"nearest_atoms_Å": {"O": [1.99, 2.06, 2.07, 2.19], "Hf": [2.45]}, "largest_move_of_a_host_atom_Å": 0.71, "the_cell's_moment_μB": 1, "moment_on_the_guest_μB": 1.74, "highest_filled_orbital": {"eV": 4.92, "percent_on_the_guest": 25}, "lowest_empty_orbital": {"eV": 7.17, "percent_on_the_guest": 3}}, "-3": {"nearest_atoms_Å": {"O": [2.0, 2.0, 2.04], "Hf": [2.4]}, "largest_move_of_a_host_atom_Å": 0.76, "the_cell's_moment_μB": 0, "moment_on_the_guest_μB": 1.54, "highest_filled_orbital": {"eV": 5.12, "percent_on_the_guest": 25}, "lowest_empty_orbital": {"eV": 7.19, "percent_on_the_guest": 1}}}}}, "structure": {"host": {"relaxed_in": "r²SCAN", "relaxed_by": "our DFT code", "cell": {"a": 5.246, "b": 5.03, "c": 5.059}, "sites": [["Hf", "4a", 0.0325, 0.2329, 0], ["O", "4a", 0.1329, 0.4299, 0.3604], ["O", "4a", 0.2322, 0.9611, 0.75]], "starting_structure": "a calculated one from the Materials Project"}, "defect_in_r²SCAN": {"supercell_vectors_Å": [[10.492, 0.0, 0.0], [5.246, -10.06, 0.0], [5.246, 0.0, -10.118]], "the_16_nearest_atoms_from_the_guest_by_charge_Å": {"+5, not settled": [["O", 1.09, -1.06, 1.0], ["O", -1.3, 0.79, -1.02], ["O", -0.18, 1.29, 1.32], ["O", 0.46, -1.15, -1.41], ["O", -1.32, -1.11, 0.79], ["O", 1.19, 1.27, -0.78], ["Hf", 2.58, -0.26, -0.27], ["Hf", -0.54, 2.66, -0.31], ["Hf", -0.76, -0.17, 2.65], ["Hf", -0.5, -2.76, -0.31], ["Hf", -0.85, -0.29, -2.9], ["O", -2.08, -1.63, -1.54], ["Hf", -3.14, -0.28, -0.3], ["O", -2.62, 0.81, 1.59], ["O", 2.86, 0.84, 1.51], ["O", 0.09, 1.39, -3.53]], "+4, not settled": [["O", 1.3, 0.83, -0.97], ["O", 0.02, 1.27, 1.34], ["O", -0.4, -1.15, -1.42], ["O", -1.12, -1.19, 0.93], ["O", 1.31, -1.11, 0.82], ["O", -1.21, 1.28, -0.8], ["Hf", -2.59, -0.21, -0.19], ["Hf", 0.53, 2.67, -0.27], ["Hf", 0.88, -0.09, 2.65], ["Hf", 0.49, -2.74, -0.25], ["Hf", 0.9, -0.27, -2.87], ["O", 2.12, -1.58, -1.49], ["Hf", 3.12, -0.23, -0.19], ["O", 2.57, 0.82, 1.65], ["O", -2.79, 0.85, 1.59], ["O", -0.06, 1.42, -3.49]], "+3": [["O", 1.32, 0.86, -0.98], ["O", -0.4, -1.17, -1.43], ["O", -1.11, -1.23, 0.93], ["O", 1.32, -1.11, 0.83], ["O", 0.0, 1.33, 1.4], ["O", -1.21, 1.29, -0.8], ["Hf", -2.55, -0.21, -0.16], ["Hf", 0.54, 2.65, -0.24], ["Hf", 0.88, -0.06, 2.62], ["Hf", 0.48, -2.72, -0.23], ["Hf", 0.9, -0.25, -2.84], ["O", 2.13, -1.57, -1.48], ["Hf", 3.11, -0.21, -0.17], ["O", 2.59, 0.82, 1.67], ["O", -2.78, 0.85, 1.61], ["O", -0.04, 1.43, -3.47]], "+2, not settled": [["O", 0.91, -1.26, 1.03], ["O", -1.35, 0.83, -1.0], ["O", 0.46, -1.2, -1.41], ["O", 0.01, 1.29, 1.44], ["O", 1.28, 1.38, -0.87], ["Hf", 2.45, -0.26, -0.19], ["O", -1.74, -1.58, 1.06], ["Hf", -0.49, 2.6, -0.25], ["Hf", -0.89, -0.27, 2.49], ["Hf", -0.49, -2.73, -0.19], ["Hf", -0.85, -0.29, -2.83], ["O", -2.08, -1.59, -1.47], ["O", -2.57, 0.73, 1.62], ["Hf", -3.13, -0.27, -0.18], ["O", 2.76, 0.75, 1.6], ["O", 0.09, 1.39, -3.47]], "+1": [["O", -1.39, 0.8, -1.07], ["O", 0.93, -1.38, 1.05], ["O", 1.32, 1.32, -0.87], ["O", 0.09, 1.33, 1.59], ["O", 0.59, -1.34, -1.48], ["Hf", 2.42, -0.36, -0.18], ["Hf", -0.45, 2.5, -0.22], ["Hf", -0.8, -0.33, 2.46], ["O", -1.72, -1.67, 1.06], ["Hf", -0.41, -2.77, -0.19], ["Hf", -0.79, -0.35, -2.8], ["O", -2.0, -1.67, -1.47], ["O", -2.51, 0.67, 1.61], ["Hf", -3.07, -0.33, -0.2], ["O", 2.79, 0.66, 1.61], ["O", 0.14, 1.32, -3.47]], "0": [["O", 1.37, 0.8, -1.09], ["O", -0.88, -1.4, 1.08], ["O", -0.12, 1.3, 1.61], ["O", -0.63, -1.34, -1.47], ["O", -1.37, 1.34, -0.89], ["Hf", -2.39, -0.38, -0.16], ["Hf", 0.43, 2.47, -0.19], ["Hf", 0.82, -0.43, 2.37], ["Hf", 0.43, -2.7, -0.15], ["Hf", 0.77, -0.38, -2.79], ["O", 1.89, -1.91, 1.16], ["Hf", 2.96, -0.38, -0.14], ["O", 1.97, -1.71, -1.46], ["O", 2.52, 0.61, 1.66], ["O", -2.79, 0.62, 1.64], ["O", -0.16, 1.3, -3.45]], "-1": [["O", 1.29, 0.94, -0.94], ["O", -0.94, -1.18, 1.25], ["O", -0.8, -1.31, -1.3], ["O", -1.47, 1.4, -0.63], ["Hf", 0.29, 2.45, 0.18], ["Hf", -2.5, -0.27, 0.06], ["Hf", 0.32, -2.59, 0.06], ["Hf", 0.65, -0.23, 2.52], ["Hf", 0.63, -0.29, -2.56], ["O", -0.24, 1.61, 2.14], ["Hf", 2.76, -0.27, 0.1], ["O", 1.86, -1.64, -1.27], ["O", 1.77, -1.8, 1.38], ["O", 2.4, 0.74, 1.91], ["O", -2.89, 0.73, 1.87], ["O", -0.3, 1.39, -3.23]], "-3": [["O", 1.51, 1.23, -0.42], ["O", 0.83, -1.49, -1.05], ["O", -1.49, 0.93, -0.98], ["Hf", -0.27, 2.27, 0.41], ["Hf", -0.64, -0.45, -2.33], ["Hf", 2.39, -0.5, 0.39], ["O", 1.15, -1.7, 1.62], ["Hf", -2.6, -0.43, 0.36], ["Hf", -0.49, -0.44, 2.64], ["Hf", -0.23, -2.72, 0.33], ["O", 0.26, 1.44, 2.39], ["O", -1.83, -1.86, -1.03], ["O", -1.7, -2.02, 1.63], ["O", 0.35, 1.19, -3.01], ["O", -2.34, 0.5, 2.23], ["O", 2.89, 0.51, 2.17]]}}}, "notes": {"on all the methods": ["Charges from +5 to −3 were calculated, in a supercell of 96 atoms whose images lie 10.5 Å apart. There, at one mean-value k-point, away from Γ, VASP relaxed 188 defect structures with PBEsol, and then, with r²SCAN, the best at each charge that the defect held. A relaxation stops, often at its first step in the second functional, once it is predicted to gain under 4 meV more in the first or 8 meV in the second (16 after its first step), and that gain is counted. One that runs out of steps may have up to 50 meV left. The size correction (after Kumagai and Oba) uses a static permittivity of 19 to 24 by axis. Of the structures in PBEsol, 100 began from random places, at charges of +5, +4, +3, +2, +1, 0, −1, −2 and −3, and six of these came to no usable end. Where PBEsol left other forms near the best there, the lowest few were relaxed in r²SCAN too. Last, 16 in PBEsol began from the best structure of a nearby charge. That stage found no clearly lower state that is counted. Since the first supercell's size can decide between close structures, one more of them, at a charge of +2, was relaxed in r²SCAN in a larger one too. No clearly lower state came of that.", "Only its likeliest places and some random ones were calculated, so a lower one may have been missed.", "A guest that takes a host atom's site, and leaves that atom between the others, can count as this defect too, but the search often misses such forms. The values aren't compared with those of the two as separate defects, which may cost less.", "Only the nearest neighbours are listed, so longer bonds may be left out.", "Every value leaves out spin–orbit coupling, which in r²SCAN narrows the host's gap by 0.05 eV (1%).", "The host was relaxed with its symmetry kept. On a coarser k-mesh that both codes took, VASP's gap with the supercell's PAW files differs from our DFT code's in HSE06 by −0.092 eV (−1.5%), and in DD-RSH-CAM by −0.169 eV (−2.4%). The conduction-band bottom is set by our DFT code's gap, so depths below it from VASP's cells would change by as much against VASP's own.", "DD-RSH-CAM's share of exact exchange comes from the electronic permittivity in r²SCAN, and wasn't made self-consistent. Fitted to the screening in the random-phase approximation on r²SCAN's bands, its inverse range is 1.53 Å⁻¹.", "The search can still miss a lower structure. In 91 settled defects of a random sample, twelve further random starting structures at each charge that they held lowered the least energy at some Fermi level by over 0.1 eV in 11, in r²SCAN's first supercell. The median of those falls was 0.4 eV (17% of the gap), and the largest 1.9 eV. Counting unstable charges too, 27 of 424 states fell by over 0.1 eV. This record's values include no such further random structures.", "To scale any error here, 0.1 eV is 1.6% of this crystal's gap in HSE06. The tests and other runs of ours that the methods' notes cite mostly used earlier builds of the programs."], "on r²SCAN": ["Aligned by the mean electrostatic potential, HSE06's valence-band top lies 0.73 eV below r²SCAN's, and its conduction-band bottom 0.46 eV above r²SCAN's, whose gap is 4.90 eV with the supercell's settings. Unless it is said below, a deep level stays put while those edges move, so its depth changes by that edge's shift.", "With r²SCAN, VASP also relaxed the states that are stable or nearly so in a larger supercell, of 192 atoms whose images lie 14.3 Å apart, and corrected them likewise. That changed their energies by +0.42 eV at +5, +0.49 eV at +4, +0.34 eV at +3, +0.07 eV at +2, −0.01 eV at +1, −0.01 eV at 0, −0.02 eV at −1, −0.02 eV at −2 and −0.04 eV at −3. The results include those changes, while the structures and the relaxation that follows a capture are the first cell's. Any other charge takes the change of the nearest one that was repeated. Counting from the valence-band top, the first cell alone gave (+5/+4) at 0.11 eV; (+4/+3) at 0.48 eV; (+3/+2) at 2.23 eV; (+2/+1) at 2.67 eV; (+1/0) at 4.00 eV; (0/−1) at 4.94 eV; (−1/−3) at 5.21 eV. Not all of that is settled. A still larger cell might move (+4/+3) and (+3/+2) by up to as much again, either way.", "The level (−1/−3) takes more than one electron at once, but there the charge −2 lies 0.03 eV higher, so near that a negative U isn't shown.", "At a charge of +3, it has 6 O at 1.86 to 1.94 Å, and one O atom has moved 0.8 Å towards it. At a charge of +2, with one unpaired electron and 80% of the atoms' spin on one Co, it has 5 O at 1.86 to 2.08 Å. At a charge of +4, with one unpaired electron and 59% of the atoms' spin on one Co, it has 6 O at 1.83 to 1.94 Å, and one O atom has moved 0.8 Å towards it. At a charge of +1, with two unpaired electrons and 84% of the atoms' spin on one Co, it has 5 O at 1.93 to 2.08 Å. At a charge of +5, with two unpaired electrons and 64% of the atoms' spin on one Co and one O, it has 6 O at 1.82 to 1.91 Å, and one O atom has moved 0.8 Å towards it.", "At a charge of +2 the defect can capture an electron from the conduction-band bottom, which frees 3.49 eV. The atoms then move, by 2.6 amu^½ Å in mass-weighted distance, and give 1.22 eV to phonons, so the emission peaks at 2.27 eV. Of that relaxation, 0.28 eV is the correction for the cell's size, mostly for the ions' polarisation beyond it. The motion and its forces are only those within the cell. By the forces that set off that motion, the phonons' mean energy is 69 meV, and so the Huang–Rhys factor is 18. That makes the band 0.68 eV wide at half its height in the cold, and 0.73 eV at 300 K. The two states' parabolas cross 1.1 eV up, which is the classical barrier to capture without light. Any error in HSE06's gap passes into these energies. Stiff modes rule the phonons' mean energy, so the Huang–Rhys factor is a lower bound. This isn't the light of a transition within Co's own d or f shells, which wasn't calculated. The electron is taken from its band's edge, though by this method it first traps itself in this crystal, by 0.36 eV, which would lower the zero-phonon line by as much. In our tests of an earlier version of this method in GaN, emission peaks were 0.15 to 0.9 eV too low, or 4 to 26% of its gap.", "At a charge of +5 at least one starting structure didn't settle, or moved atoms too far out for this cell, and is left out. Where Co has a partly filled d or f shell, its levels are less sure, since r²SCAN misplaces such a shell. The spin isn't settled, since in the first supercell, with three unpaired electrons the charge of +2 lies only about 0.11 eV higher than with one. At a charge of +5 the correction for the cell's size is 2.5 eV. It takes the charge as a point, and hasn't been tested here at so high a charge, so what rests on that state is less sure than usual.", "At a charge of +4, but for the move of the valence-band top to HSE06's, holes are bound hardly more deeply than in the perfect crystal, if at all, and may lie on the host. So that charge isn't counted. Whether a charge more positive than +3 is stable isn't known, since that turns on an energy that this method can't give.", "These numbers aren't settled, and are only for information. With the Fermi level at the valence-band top, the formation energy came out at −4.89 eV at a charge of +5 and −4.71 eV at +4. Counted from the valence-band top, the runs put the level (+5/+4) at 0.18 eV and the level (+4/+3) at 0.33 eV.", "With the Fermi level less than 1.46 eV above the valence-band top its energy is below zero, so it would form until it had pushed the Fermi level back.", "Its structure at a charge of 0, −1 and −3 isn't described here, and may differ by bonds that are broken or made. HSE06 often makes so wide a gap too narrow, by a few tenths of an eV or, in the widest, by over 2 eV, so levels may lie further from one edge or both than is given, and one just inside the true gap may be missed. The edges' error also passes into the formation energies of charged states, and of those with a shallow or localised carrier.", "The chemical potentials rest on energies at 0 K in r²SCAN, by our DFT code, of the elements, the host and any competing phases, each relaxed within its symmetry and searched for lower magnetic states in small cells. Those phases were picked from lists of known and predicted crystals by earlier calculations and learned potentials' estimates, so one may have been missed. Unmeasured cells that seem to be only the host with a little of the guest weren't counted."], "on HSE06": ["Our DFT code then relaxed the perfect cell and 15 of the defect's structures in HSE06, on the same lattice. The perfect cell's atoms moved by up to 0.01 Å, which gained 0.01 eV, and the defect's structures were given the same moves beforehand. The valence-band top and the gap of 6.09 eV are HSE06's by our DFT code for the crystal's own cell, whose atoms were relaxed likewise, but on a k-mesh and with its symmetry kept. That widened the gap by 0.01 eV.", "The study in r²SCAN has these doubts. At a charge of +4, but for the move of the valence-band top to HSE06's, holes are bound hardly more deeply than in the perfect crystal, if at all, and may lie on the host. So that charge isn't counted. Whether a charge more positive than +3 is stable isn't known, since that turns on an energy that this method can't give. The hybrid started only from its structures and what those became in the other hybrid, so a level beside a charge of +4 isn't settled here either.", "At a charge of +4 the last holes include some on the host's atoms, up to 3.1 Å from the guest. Their level of 0.14 eV is hardly deeper, if at all, than that of a hole in the perfect crystal, which we estimate at 0.32 eV. So that charge isn't counted. Whether a charge more positive than +3 is stable isn't known.", "At each structure's end our DFT code searched for a lower electronic state, with the net spin free. The atoms were held in that search, so it can miss a state that is lower only once they have moved. For the states that count it found none more than 0.03 eV lower.", "At a charge of +4 the defect was also relaxed from the structure and spin that it has in DD-RSH-CAM, which gave the state that counts, whose gain on relaxing is from there. At a charge of +2 the defect was also relaxed from the structure and spin that it has in DD-RSH-CAM, which gave the state that counts, whose gain on relaxing is from there. At a charge of −3 the defect was also relaxed from the structure and spin that it has in DD-RSH-CAM, which gave no clearly lower state that it holds tightly. At a charge of −1 the defect was also relaxed from the structure and spin that it has in DD-RSH-CAM, which gave no clearly lower state that it holds tightly.", "With r²SCAN, VASP also relaxed the states that are stable or nearly so in a larger supercell, of 192 atoms whose images lie 14.3 Å apart, and corrected them likewise. That changed their energies by +0.42 eV at +5, +0.49 eV at +4, +0.34 eV at +3, +0.07 eV at +2, −0.01 eV at +1, −0.01 eV at 0, −0.02 eV at −1, −0.02 eV at −2 and −0.04 eV at −3. HSE06 wasn't run in that cell, and its energies at those charges are given the same changes. A still larger cell might move a level by up to as much again, either way. Any other charge takes the change of the nearest one that was repeated.", "As the Fermi level rises through the gap, the defect's charge seems to go from +5 to +4, then +3, then +2, then +1, then 0, then −2, then −3. (+5/+4) isn't settled, and came out 0.07 eV above the valence-band top and 6.02 eV below the conduction-band bottom. (+4/+3) isn't settled, and came out 0.14 eV above the valence-band top and 5.95 eV below the conduction-band bottom. (+3/+2) lies 1.55 eV above the valence-band top and 4.55 eV below the conduction-band bottom. (+2/+1) lies 2.80 eV above the valence-band top and 3.29 eV below the conduction-band bottom. (+1/0) lies 4.39 eV above the valence-band top and 1.70 eV below the conduction-band bottom. (0/−2) lies 5.28 eV above the valence-band top and 0.81 eV below the conduction-band bottom. It takes more than one electron at once, but there the charge −1 lies 0.02 eV higher, so near that a negative U isn't shown. (−2/−3) lies 5.71 eV above the valence-band top and 0.38 eV below the conduction-band bottom.", "Counting from the valence-band top, the study from r²SCAN's energies, in HSE06's gap of 6.08 eV on r²SCAN's structure, has (+5/+4) at 0.18 eV; (+4/+3) at 0.33 eV; (+3/+2) at 1.96 eV; (+2/+1) at 2.59 eV; (+1/0) at 3.99 eV; (0/−1) at 4.92 eV; (−1/−3) at 5.20 eV. Not all of that study's levels are settled.", "At a charge of +3, it has 6 O at 1.84 to 1.92 Å, and one O atom has moved 0.8 Å towards it. At a charge of +4, with one unpaired electron and 73% of the atoms' spin on one O, it has 6 O at 1.84 to 1.93 Å, and one O atom has moved 0.8 Å towards it. At a charge of +2, with three unpaired electrons and 84% of the atoms' spin on one Co, it has 6 O at 1.89 to 2.17 Å. At a charge of +5, with two unpaired electrons and 79% of the atoms' spin on one Co and one O, it has 6 O at 1.80 to 1.88 Å, and one O atom has moved 0.8 Å towards it. At a charge of +1, with two unpaired electrons and 86% of the atoms' spin on one Co, it has 5 O at 1.93 to 2.08 Å.", "The defect's own relaxation in HSE06 gained 0.08 eV at +5, 0.05 eV at +4, 0.03 eV at +3, 0.03 eV at +2, 0.02 eV at +1, 0.02 eV at 0, 0.03 eV at −1, 0.06 eV at −2 and 0.02 eV at −3.", "At a charge of +2 the defect can capture an electron from the conduction-band bottom, which frees 3.29 eV. The atoms then move, by 3.8 amu^½ Å in mass-weighted distance, and give 1.00 eV to phonons, so the emission peaks at 2.28 eV. Of that relaxation, 0.31 eV is the correction for the cell's size, mostly for the ions' polarisation beyond it. The motion and its forces are only those within the cell. By the forces that set off that motion, the phonons' mean energy is 61 meV, and so the Huang–Rhys factor is 17. That makes the band 0.58 eV wide at half its height in the cold, and 0.64 eV at 300 K. The two states' parabolas cross 1.3 eV up, which is the classical barrier to capture without light. Any error in HSE06's gap passes into these energies. Stiff modes rule the phonons' mean energy, so the Huang–Rhys factor is a lower bound. This isn't the light of a transition within Co's own d or f shells, which wasn't calculated. This hybrid's light, as it's calculated here, wasn't checked against measurement.", "At a charge of +5 at least one starting structure didn't settle, or moved atoms too far out for this cell, and is left out. Where Co has a partly filled d or f shell, its levels are less sure, since its starting structures and spins come from semilocal functionals, and a hybrid too can misplace such a shell. That near the valence-band top, and at so high a charge, (+5/+4) and (+4/+3) may not lie in the gap at all, given the error of the correction for the cell's size. At a charge of +5 the correction for the cell's size is 1.8 eV. It takes the charge as a point, and hasn't been tested here at so high a charge, so what rests on that state is less sure than usual.", "HSE06 often makes so wide a gap too narrow, by a few tenths of an eV or, in the widest, by over 2 eV, so levels may lie further from one edge or both than is given, and one just inside the true gap may be missed.", "The search can miss holes that are trapped on separate anions, and the hybrid was given a further start for them only where its notes say so, on one choice of atoms. So a state with several holes may lie lower than any here, by some tenths of an eV or more, which would move or add levels on the valence band's side."], "on DD-RSH-CAM": ["Our DFT code then relaxed the perfect cell and 15 of the defect's structures in DD-RSH-CAM, on the same lattice. The perfect cell's atoms moved by up to 0.01 Å, which gained 0.03 eV, and the defect's structures were given the same moves beforehand. The valence-band top and the gap of 7.12 eV are DD-RSH-CAM's by our DFT code for the crystal's own cell, whose atoms were relaxed likewise, but on a k-mesh and with its symmetry kept. That widened the gap by 0.03 eV. DD-RSH-CAM's share of exact exchange falls from 100% at short range to 21% at long range, which is the inverse of the crystal's electronic permittivity, and is half way between at 0.3 Å. Where a band edge is made of d levels whose shell isn't full, DD-RSH-CAM's gap can be far too wide: by 1 to 3 eV in the monoxides from MnO to NiO (Liu et al., 2020, J. Phys.: Condens. Matter 32, 015502). In our tests it is 0.7 eV too wide in TiO₂, whose shell is empty, and in LiCoO₂, whose cobalt has no moment, it is 6.5 eV where HSE06 gives 4.2.", "The study in r²SCAN has these doubts. At a charge of +4, but for the move of the valence-band top to HSE06's, holes are bound hardly more deeply than in the perfect crystal, if at all, and may lie on the host. So that charge isn't counted. Whether a charge more positive than +3 is stable isn't known, since that turns on an energy that this method can't give. The hybrid started only from its structures and what those became in the other hybrid, so a level beside a charge of +4 isn't settled here either.", "At a charge of +4 the last holes include some on the host's atoms, up to 3.1 Å from the guest. Their level of 0.97 eV is hardly deeper, if at all, than that of a hole in the perfect crystal, which we estimate at 1.14 eV. So that charge isn't counted. Whether a charge more positive than +3 is stable isn't known.", "At each structure's end our DFT code searched for a lower electronic state, with the net spin free. The atoms were held in that search, so it can miss a state that is lower only once they have moved. At a charge of +2 the state that counts is that search's, with three unpaired electrons, and lies 0.91 eV below the state with one unpaired electron from which the search began, which is part of its gain on relaxing. At a charge of −1 the state that counts is that search's, with two unpaired electrons, and lies 1.39 eV below the state with no net spin from which the search began, which is part of its gain on relaxing. At a charge of −3 the state that counts is that search's, with opposed moments and no net spin, and lies 0.90 eV below the state with no net spin from which the search began, which is part of its gain on relaxing.", "At a charge of +4 the defect was also relaxed from the structure and spin that it has in HSE06, which gave no clearly lower state that it holds tightly. At a charge of +2 the defect was also relaxed from the structure and spin that it has in HSE06, which gave no clearly lower state that it holds tightly. At a charge of −1 the defect was also relaxed from the structure and spin that it has in HSE06, which gave no clearly lower state that it holds tightly. At a charge of −3 the defect was also relaxed from the structure and spin that it has in HSE06, which gave no clearly lower state that it holds tightly.", "With r²SCAN, VASP also relaxed the states that are stable or nearly so in a larger supercell, of 192 atoms whose images lie 14.3 Å apart, and corrected them likewise. That changed their energies by +0.42 eV at +5, +0.49 eV at +4, +0.34 eV at +3, +0.07 eV at +2, −0.01 eV at +1, −0.01 eV at 0, −0.02 eV at −1, −0.02 eV at −2 and −0.04 eV at −3. DD-RSH-CAM wasn't run in that cell, and its energies at those charges are given the same changes. A still larger cell might move a level by up to as much again, either way. Any other charge takes the change of the nearest one that was repeated.", "As the Fermi level rises through the gap, the defect's charge seems to go from +5 to +4, then +3, then +2, then +1, then 0, then −1, then −2, then −3. (+5/+4) isn't settled, and came out 0.37 eV above the valence-band top and 6.75 eV below the conduction-band bottom. (+4/+3) isn't settled, and came out 0.97 eV above the valence-band top and 6.15 eV below the conduction-band bottom. (+3/+2) lies 1.18 eV above the valence-band top and 5.94 eV below the conduction-band bottom. (+2/+1) lies 4.41 eV above the valence-band top and 2.71 eV below the conduction-band bottom. (+1/0) lies 5.54 eV above the valence-band top and 1.58 eV below the conduction-band bottom. (0/−1) lies 5.85 eV above the valence-band top and 1.27 eV below the conduction-band bottom. (−1/−2) lies 6.44 eV above the valence-band top and 0.68 eV below the conduction-band bottom. (−2/−3) lies 6.91 eV above the valence-band top and 0.21 eV below the conduction-band bottom.", "Counting from the valence-band top, the study from r²SCAN's energies, in HSE06's gap of 6.1 eV, has (+5/+4) at 0.18 eV; (+4/+3) at 0.33 eV; (+3/+2) at 1.96 eV; (+2/+1) at 2.59 eV; (+1/0) at 3.99 eV; (0/−1) at 4.92 eV; (−1/−3) at 5.20 eV. That puts (+5/+4) 5.90 eV, (+4/+3) 5.75 eV, (+3/+2) 4.12 eV, (+2/+1) 3.49 eV, (+1/0) 2.09 eV, (0/−1) 1.16 eV and (−1/−3) 0.89 eV below HSE06's conduction-band bottom. Not all of that study's levels are settled.", "At a charge of +3, it has 6 O at 1.83 to 1.91 Å, and one O atom has moved 0.8 Å towards it. At a charge of +4, with one unpaired electron and 81% of the atoms' spin on one O, it has 6 O at 1.83 to 1.92 Å, and one O atom has moved 0.8 Å towards it. At a charge of +2, with three unpaired electrons and 89% of the atoms' spin on one Co, it has 6 O at 1.90 to 2.15 Å. At a charge of +5, with two unpaired electrons and 81% of the atoms' spin on one Co and one O, it has 6 O at 1.80 to 1.89 Å, and one O atom has moved 0.8 Å towards it. At a charge of +1, with two unpaired electrons and 88% of the atoms' spin on one Co, it has 5 O at 1.95 to 2.13 Å.", "The defect's own relaxation in DD-RSH-CAM gained 0.19 eV at +5, 0.87 eV at +4, 0.08 eV at +3, 1.04 eV at +2, 0.07 eV at +1, 0.07 eV at 0, 1.61 eV at −1, 0.17 eV at −2 and 0.98 eV at −3.", "At a charge of +1 the defect can capture a hole from the valence-band top, which frees 4.41 eV. The atoms then move, by 3.3 amu^½ Å in mass-weighted distance, and give 1.22 eV to phonons, so the emission peaks at 3.19 eV. Of that relaxation, 0.38 eV is the correction for the cell's size, mostly for the ions' polarisation beyond it. The motion and its forces are only those within the cell. By the forces that set off that motion, the phonons' mean energy is 62 meV, and so the Huang–Rhys factor is 20. That makes the band 0.65 eV wide at half its height in the cold, and 0.71 eV at 300 K. The two states' parabolas cross 2.1 eV up, which is the classical barrier to capture without light. Any error in DD-RSH-CAM's gap passes into these energies. Stiff modes rule the phonons' mean energy, so the Huang–Rhys factor is a lower bound. This isn't the light of a transition within Co's own d or f shells, which wasn't calculated. This hybrid's light, as it's calculated here, wasn't checked against measurement.", "At a charge of +5 at least one starting structure didn't settle, or moved atoms too far out for this cell, and is left out. Where Co has a partly filled d or f shell, its levels are less sure, since its starting structures and spins come from semilocal functionals, and a hybrid too can misplace such a shell. That near the conduction-band bottom, and at so high a charge, (−2/−3) may not lie in the gap at all, given the error of the correction for the cell's size. At a charge of +5 the correction for the cell's size is 1.9 eV. It takes the charge as a point, and hasn't been tested here at so high a charge, so what rests on that state is less sure than usual.", "The search can miss holes that are trapped on separate anions, and the hybrid was given a further start for them only where its notes say so, on one choice of atoms. So a state with several holes may lie lower than any here, by some tenths of an eV or more, which would move or add levels on the valence band's side."]}, "run_times": ["HSE06 single point, with a search for lower states, in our DFT code, 2 runs (96 to 97 atoms): 19 to 24 s each on one H200.", "HSE06 relaxation, with a search for lower states, in our DFT code, 12 runs (96 to 97 atoms): 15 to 87 s each on one H200.", "HSE06 band edges of the host in our DFT code (12 atoms): 23 s on 16 vCPUs (AMD EPYC).", "HSE06 relaxation of the host's own cell in our DFT code (12 atoms): 108 s on 8 vCPUs (Intel Xeon).", "HSE06 band edges of the host in our DFT code (12 atoms): 85 s on 8 vCPUs (Intel Xeon).", "HSE06 relaxation, with a search for lower states, in our DFT code, 3 runs (97 atoms): 3,284 to 11,473 s each on 8 vCPUs (Intel Xeon).", "DD-RSH-CAM single point, with a search for lower states, in our DFT code, 2 runs (96 to 97 atoms): 38 to 46 s each on one H200.", "DD-RSH-CAM relaxation, with a search for lower states, in our DFT code, 13 runs (96 to 97 atoms): 28 to 198 s each on one H200.", "DD-RSH-CAM band edges of the host in our DFT code (12 atoms): 36 s on 16 vCPUs (AMD EPYC).", "DD-RSH-CAM relaxation of the host's own cell in our DFT code (12 atoms): 129 s on 8 vCPUs (AMD EPYC).", "DD-RSH-CAM band edges of the host in our DFT code (12 atoms): 186 s on 8 vCPUs (Intel Xeon).", "DD-RSH-CAM relaxation, with a search for lower states, in our DFT code, 3 runs (97 atoms): 11,518 to 23,717 s each on 8 vCPUs (Intel Xeon).", "HSE06 relaxation, with a search for lower states, in our DFT code (97 atoms): 50 s on one H100.", "HSE06 single point of a reference in our DFT code (2 atoms): 372 s on 8 vCPUs (AMD EPYC).", "r²SCAN single point, with a search for lower states, in our DFT code, 9 runs (96 to 97 atoms): 86 to 627 s each on 8 vCPUs (AMD EPYC, Intel Xeon).", "r²SCAN single point of a reference in our DFT code (2 atoms): 17 s on 8 vCPUs (AMD EPYC).", "G₀W₀ of the host in our DFT code (12 atoms): 14 s on 16 vCPUs (AMD EPYC).", "G₀W₀ of a doped supercell in our DFT code, 3 runs (97 atoms): 103 to 155 s each on 16 vCPUs (AMD EPYC, Intel Xeon)."]}